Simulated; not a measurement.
{"formula": "Tb3Ni19B10", "space_group": "C2/m", "property": "orbital make-up of the electronic states", "method": {"name": "r²SCAN, with Löwdin's projections of the states", "program": "our DFT code", "known_error": "In our tests on 61 crystals, our DFT code and VASP agreed within 0.05 eV on a centre and 1 point on a share nine times in ten, but another choice of orbitals often changes a share by 10 to 60% of itself, and typically moves a centre by 0.1 eV, or by 0.3 for an early metal's d and 0.7 for a metal's p."}, "notes": ["Our DFT code projects the states on free atoms' orbitals, made orthogonal by Löwdin's method, and our own script averages over energy, so counts and shares are approximate.", "A shell's centre is the mean energy of the middle 80% of its filled states, over all its element's atoms, and its marks are the means around their 10% and 90% points. Its count includes its share of the bonds, so a formally empty shell has one too.", "Energies are from the Fermi level, and states are counted down to −12 eV, or −17 for Tb 5d and B 2p. A shell may have gaps between its marks, so its centre is a mean and needn't be a level. Weight in a distant band can pull a mark far out, and the centre too.", "Densities of states are of both spins, and are converged to about 5%, except beside narrow peaks and in dips. Those at the Fermi level are averaged over about 0.1 eV, so beside a steep edge they take in its tail.", "The rest of the states lies in shells that aren't named, such as most elements' outer s, or in no orbital, as between the atoms. Most metals' empty p shells aren't projected on, so their neighbours' counts and shares take in part of that weight.", "The d shell of Tb is wide enough to take in part of the neighbours' states, so its weight in the filled states and at the Fermi level can be too high.", "The remaining notes are on the crystal's structure and ground state.", "Tb is calculated as trivalent, with its 4f electrons held in the core, so their moment and levels are left out. Its PAW file is pslibrary's, regenerated with an added f projector that was set by agreement with VASP."], "values": {"filled_shells": {"Tb 5d": {"electrons_per_atom": 2.3, "centre_eV": -3.53, "lower_mark_eV": -8.0, "upper_mark_eV": -1.0}, "Ni 3d": {"electrons_per_atom": 8.8, "centre_eV": -2.45, "lower_mark_eV": -4.6, "upper_mark_eV": -0.9}, "B 2p": {"electrons_per_atom": 2.8, "centre_eV": -4.62, "lower_mark_eV": -7.7, "upper_mark_eV": -1.4}}, "states_at_the_fermi_level_per_eV_per_atom": 0.52, "mean_states_per_eV_per_atom_in_ranges_from_the_fermi_level": {"−1.5 to 0 eV": 1.0, "−0.3 to 0 eV": 0.47, "0 to 0.3 eV": 0.48, "0 to 1.5 eV": 0.4}, "shares_at_the_fermi_level_percent": {"Ni 3d": 69, "B 2p": 17, "Tb 5d": 6, "the rest": 8}, "states_at_the_fermi_level_per_eV_per_atom_of_its_element": {"Tb 5d": 0.33, "Ni 3d": 0.6, "B 2p": 0.28}}, "structure": {"cell": {"a": 13.055, "b": 8.674, "c": 5.732, "beta": 91.45}, "sites": [["Tb", "2a", 0, 0, 0], ["Tb", "4i", 0.3743, 0, 0.6113], ["Ni", "2c", 0, 0, 0.5], ["Ni", "4i", 0.1626, 0, 0.7013], ["Ni", "4i", 0.1838, 0, 0.2701], ["Ni", "4i", 0.3783, 0, 0.1242], ["Ni", "8j", 0.0298, 0.258, 0.6988], ["Ni", "8j", 0.1281, 0.2499, 0.074], ["Ni", "8j", 0.2183, 0.2634, 0.6987], ["B", "4g", 0, 0.3817, 0], ["B", "8j", 0.1182, 0.1814, 0.4303], ["B", "8j", 0.2456, 0.1037, 0.9741]], "relaxed_in": "r²SCAN", "starting_structure": "a calculated one from the Materials Project"}, "ground_state": {"method": "r²SCAN", "program": "our DFT code", "energy_above_hull_meV_per_atom": 11, "magnetic_order_without_4f_moments": "none"}, "notes_on_the_results": {"notes": ["Within 1.5 eV of the Fermi level the density of states, per eV and atom and averaged over about 0.1 eV, is highest (2.13) at the lower end of that range. Within 1.5 eV of the Fermi level it is lowest (0.33) at +0.90 eV."]}, "run_times": {"this_property": ["Our DFT code, r²SCAN single point with density of states (32 atoms, 150 k-points, 972-point k-mesh for the density of states): 6.5 min on 16 vCPUs (AMD EPYC)."]}}